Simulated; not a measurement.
{"formula": "Rb2SrV3F12", "space_group": "C2/m", "property": "relaxed structure and formation energy", "method": {"name": "r²SCAN+U (U = 1 eV on V)", "program": "dft", "known_error": "On oxides and halides with a U in our tests, it missed measured formation enthalpies by 0.03 eV per atom and volumes by 1% on average. Its competing phases and elements may have used any of our builds. Put on one zero, their energies agreed within 0.13 meV per atom in nine of ten, but about one magnetic run in fifty ended in another state."}, "notes": ["A learned potential took the relaxation's first steps, and DFT finished it. No distortion of lower symmetry was looked for, except any that an order of spins or orbitals brings, so the crystal may be unstable against one.", "The hull is built from a list of measured and predicted phases of these elements, in the same method. Most of those were relaxed by a learned potential and then loosely by DFT, which in a few left the potential's cell as it was.", "The energies of the metals with a U, and of O₂, F₂ and Cl₂, each have a shift that is fitted to measured formation enthalpies.", "In our tests on fluorides of Cr and Co, the method favoured the metal's higher valence by about 0.2 eV per metal atom, which bears on the energy above the hull.", "A label such as V1 counts that element's sites, in the structure's order.", "The formation energy is relative to bcc Rb, fcc Sr (ferromagnetic in r²SCAN, unlike the real metal; the moments lower that metal by about 8 meV per Sr atom), V's fitted energy and F₂'s fitted energy.", "Our list of phases has no other structure of this formula, so none was compared.", "In our tests on five chlorides and bromides, the gap in r²SCAN with a U was up to 1.5 eV too narrow. We have tested no fluoride, whose gap may be several eV too narrow.", "r²SCAN+U can choose the wrong magnetic order, or give one to a crystal that really has none.", "With a U, an order of the d orbitals can distort a crystal far more than it really does."], "caution": "Some of these results are doubtful; see the notes after them.", "values": {"formation_energy_eV_per_atom": -3.347, "energy_above_hull_meV_per_atom": 15, "band_gap_eV": 0.3, "gap_is_direct": true, "least_direct_gap_eV": 0.3, "density_g_per_cm3": 3.65, "volume_Å3_per_atom": 16.15, "magnetic_order": "ferromagnetic", "kind_of_order_is_decided_in_this_method": false, "net_moment_μB_per_formula_unit": 7.0, "dimensions_of_bonding": 3, "is_polar": false, "nearest_neighbours_Å": {"V–F": 1.91, "Sr–F": 2.38, "Rb–F": 2.85}, "neighbours": {"Rb": "9 F (5 at 2.85 to 3.00 and 4 at 3.37 to 3.44 Å) [1 more F at 3.62 Å]", "Sr": "8 F (2 at 2.38, 4 at 2.57 and 2 at 2.66 Å) [SrF₈ hexagonal bipyramid]", "V1": "6 F (2 at 2.03 and 4 at 2.04 Å) [VF₆ octahedron, angles 82 to 98°]", "V2": "6 F (2 at 1.91, 2 at 1.93 and 2 at 2.00 Å) [VF₆ octahedron, angles 83 to 97°]", "F1": "1 V at 2.03 Å, 1 Sr at 2.38 Å and 1 Rb at 2.95 Å", "F2": "2 V at 2.00 Å (137° apart) and 1 Sr at 2.66 Å", "F3": "2 V at 1.93 and 2.04 Å (139° apart) and 2 Rb at 3.37 and 3.44 Å", "F4": "1 V at 1.91 Å, 1 Sr at 2.57 Å and 2 Rb at 2.85 and 3.00 Å"}, "shortest_distances_of_other_pairs_Å": {"Sr–V": 3.66, "V–V": 3.72}, "lowest_mixture_of_other_formulas": [{"formula": "RbV2F6", "space_group": "Pnma", "share_of_atoms": 0.5, "formation_energy_eV_per_atom": -3.162, "structure_is_by_analogy": true}, {"formula": "RbVF4", "space_group": "Pbcm", "share_of_atoms": 0.333, "formation_energy_eV_per_atom": -3.214, "structure_is_by_analogy": true}, {"formula": "SrF2", "space_group": "Fm-3m", "share_of_atoms": 0.167, "formation_energy_eV_per_atom": -4.254, "structure_is_from": "the Materials Project"}], "energy_above_that_mixture_meV_per_atom": 15}, "structure": {"cell": {"a": 12.601, "b": 7.453, "c": 7.648, "beta": 125.95}, "sites": [["Rb", "4i", 0.3967, 0, 0.6581], ["Sr", "2a", 0, 0, 0], ["V", "2c", 0, 0, 0.5], ["V", "4e", 0.25, 0.25, 0], ["F", "4i", 0.1076, 0, 0.3801], ["F", "4i", 0.2356, 0, 0.0799], ["F", "8j", 0.114, 0.2063, 0.6986], ["F", "8j", 0.1163, 0.296, 0.0401]], "relaxed_in": "r²SCAN+U (U = 1 eV on V)", "before_relaxation": {"source": "a calculated one from the Alexandria database", "space_group": "R-3m", "cell": {"a": 7.705, "c": 18.067}, "sites": [["Rb", "6c", 0, 0, 0.3786], ["Sr", "3a", 0, 0, 0], ["V", "9d", 0.5, 0, 0.5], ["F", "18h", 0.1282, 0.8718, 0.1603], ["F", "18h", 0.1637, 0.8363, 0.7232]]}}, "notes_on_the_results": {"notes": ["The crystal's relaxation moved far from the starting structure.", "The crystal's relaxation began in space group R-3m with 18 atoms in the primitive cell, and didn't keep that symmetry.", "Through its 8 F, Sr shares edges with 4 V, and corners with 2 V. Through its 6 F, V1 shares corners with 2 Sr and 4 V (V–F–V 139°). Through its 6 F, V2 shares edges with 2 Sr, and corners with 4 V (V–F–V 137 to 139°). That count leaves out Rb.", "The magnetic order is undecided, since the lowest states are too close to rank with confidence.", "Occupations of the d shells' natural orbitals, out of 1 for each spin, with U = 1 eV on V: V2, majority 0.99 × 2, 0.24, 0.22, 0.16 and minority 0.18, 0.15, 0.09, 0.07, 0.06; V1, majority 0.99, 0.93, 0.86, 0.14, 0.12 and minority 0.12, 0.10, 0.05, 0.04 × 2.", "The electrons with a U may settle in several states, and this is the lowest that a search found in this cell. The orbitals with a U have less symmetry than the starting structure, and the atoms were free to follow.", "The band gap is direct, at the zone-boundary point k = (1, 0, 0). Both edges of the gap belong to the majority spin. Here k is in the reciprocal axes of the conventional cell."]}, "run_times": {"relaxation_and_ground_state": ["The learned potential PET-OMat, first guess at the structure, which DFT may not use (18 atoms): 10 s on 4 vCPUs (AMD EPYC).", "r²SCAN+U single point, 9 runs (18 atoms): from 14 s (16 k-points, spin-polarised, light settings) to 35 s (36 k-points, spin-polarised) on 4 vCPUs (Intel Xeon), summing to 3.6 min.", "r²SCAN+U single point, 36 runs (spin-polarised): from 7 s (18 atoms, 72 k-points, light settings) to 4.5 min (72 atoms, 64 k-points, light settings) on 16 vCPUs, summing to 32 min.", "r²SCAN+U search for the lowest filling of the orbitals, 3 runs (18 atoms, 2×2×2 k-mesh, spin-polarised, light settings): 22 s to 1.7 min each on 4 vCPUs (Intel Xeon), summing to 3.5 min.", "r²SCAN+U relaxation, 6 runs (spin-polarised): from 24 s (18 atoms, 5×5×5 k-mesh, 6 steps) to 5.3 min (72 atoms, 36 k-points, 19 steps) on 16 vCPUs, summing to 9.1 min.", "r²SCAN+U single point with band energies, 2 runs (18 atoms, 200 k-points, spin-polarised): 25 s (bands at 145 k-points) and 39 s (bands at 28 k-points) on 16 vCPUs.", "Together these used 12 vCPU-hours."]}}